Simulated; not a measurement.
{"material": "amorphous Si₇₂C₂₈ at 2.301 g/cm³", "nominal_atomic_percent": {"C": 28.0, "Si": 72.0}, "how_its_cells_were_made": "Learned potentials (NEPs) cooled 6 melts of about 100 atoms (starting temperature 2900 to 3200 K) at 6.5 to 27 K/ps, at the stated density. Of several coolings of each, the amorphous one of lowest energy was annealed by the learned potential PET-MAD. The amorphous ones were 5 from the NEP fitted to PBEsol. VASP, in r²SCAN+rVV10 without spin, then relaxed each glass's atoms at 0 K. Springs hindered gas molecules from forming while it was hot. The density is an input. So fast a quench leaves far more dangling bonds than a real film has, and the composition may really crystallise or unmix.", "remarks": ["Some of these results are doubtful; see the notes after them."], "cells": 5, "density": {"method": "It's an input.", "g_per_cm3": 2.3}, "pressure": {"method": "The static pressure at that density, in r²SCAN+rVV10 by our DFT code.", "known_error": "It was within 1.5 GPa of VASP's in 19 films. It depends on the quench, and isn't a prediction of a deposited film's stress.", "gpa": -7.2}, "thermal_conductivity": {"method": "Calculated by the harmonic theory of Allen and Feldman, in r²SCAN+rVV10 without spin, by our plane-wave PAW DFT code. That relaxed each cell's atoms again at its volume, to 0.003 eV/Å, and found its force constants by perturbation theory, at 500 eV and the k-point (¼, ¼, ¼). They were interpolated to 4×4×4 wavevectors, with the long-ranged forces of the Born charges. Those forces are left out in cells 1, 4 and 5, where the filled and empty levels at that k-point, which may be a defect's, lie within 0.5 eV, and the levels there are smeared by 0.05 eV. A mode's diffusivity sums its couplings to the others by the heat flux, and we gave that sum's delta function a Gaussian's standard deviation of 1.2 to 1.3 meV, which is four spacings of the lower half of the modes. The modes have Bose–Einstein statistics, and the structure is frozen at every temperature. Anharmonicity, the long free paths of sound waves, any electrons' heat and a film's interfaces are left out.", "known_error": "It failed its check, and can read far too low. For 17 films of silicon nitride, silicon and carbon at room temperature, it gave a median 0.7 of the measured value, and 0.4 to 1.0 for eight in ten. It told them apart no better than one constant does. Hydrogenated silicon came out at a third of the measured value, and a bulk diamond-like carbon at under a tenth. Three carbon films read 0.8 to 1.5 at room temperature, and 0.4 to 0.9 at 100 K.", "numerical_tests": "In tests on ten networks' cells, more k-points moved the value at 300 K by 1% or less, and the Born charges' forces by up to 3%. Twice the atoms raised silicon's by 11%. VASP's force constants, with our own sum, agreed within about 1% in one cell.", "cautions": ["Some of these results are doubtful; see the notes after them."], "at_300_k_w_per_m_k": 0.735, "its_standard_error_over_the_cells": 0.02, "by_cell_at_300_k_w_per_m_k": {"1": 0.714, "2": 0.736, "3": 0.776, "4": 0.691, "5": 0.761}, "thermal_diffusivity_at_300_k_mm2_per_s": 0.423, "by_temperature_w_per_m_k": {"100 K": 0.384, "150 K": 0.542, "200 K": 0.638, "250 K": 0.697, "300 K": 0.735, "400 K": 0.779, "500 K": 0.802, "600 K": 0.815}, "notes_on_the_results": {"cautions": ["In every cell, halving or doubling the Gaussian changes the value at 100 K by 13 to 18%."]}}, "minimum_thermal_conductivity": {"method": "Cahill and Pohl's formula, for comparison, with the speeds of sound from Voigt's averages of VASP's r²SCAN+rVV10 elastic constants. For those a learned potential proposed how the ions follow a strain.", "known_error": "For 17 films, the value at 300 K was a median 0.75 of the measured one, and 0.55 to 1.5 for eight in ten. It told them apart no better than one constant does.", "longitudinal_and_transverse_speeds_km_per_s": [8.01, 5.11], "at_300_k_w_per_m_k": 1.2, "at_high_temperature_w_per_m_k": 1.5}, "thermodynamics": {"method": "Our harmonic sums over the same r²SCAN+rVV10 modes of our DFT code, at constant volume.", "known_error": "They weren't checked against measurements. They leave out anharmonicity, expansion, the glass transition and the configurational entropy.", "heat_capacity_j_per_g_k": {"100 K": 0.244, "150 K": 0.424, "200 K": 0.567, "250 K": 0.675, "300 K": 0.755, "400 K": 0.86, "500 K": 0.921, "600 K": 0.958}, "vibrational_entropy_at_300_k_j_per_k_and_mole_of_atoms": 15.6, "zero_point_energy_mev_per_atom": 77.5}, "vibrations": {"method": "Our sums over the same harmonic r²SCAN+rVV10 modes and Allen–Feldman diffusivities of our DFT code, with the cells pooled. A participation ratio is 1 where all atoms share a mode's energy equally.", "known_error": "They weren't checked against measurements. In four cells of various glasses, VASP's wavenumbers agreed within about 5 cm⁻¹ (root mean square). So small a cell describes the lowest band poorly, and overstates a localised mode's participation ratio.", "columns": ["per cent of the modes", "their mean diffusivity in mm²/s", "per cent of the conductivity at 300 K", "their mean participation ratio at Γ", "per cent of the infrared intensity at Γ, by the Born charges of cells 2 and 3"], "by_wavenumber_per_cm": {"0 to 100": [1.9, 2.347, 14.9, 0.1, 0.6], "100 to 200": [14.7, 0.656, 30.5, 0.36, 1.6], "200 to 300": [18.6, 0.504, 27.5, 0.44, 2.4], "300 to 400": [19.0, 0.36, 18.1, 0.42, 2.6], "400 to 500": [15.4, 0.185, 6.6, 0.31, 3.4], "500 to 600": [7.0, 0.057, 0.8, 0.13, 5.8], "600 to 700": [9.1, 0.05, 0.7, 0.1, 28.3], "700 to 800": [9.4, 0.059, 0.7, 0.1, 38.6], "800 to 900": [3.9, 0.041, 0.2, 0.07, 12.6], "900 to 1000": [0.8, 0.004, 0.0, 0.02, 2.3], "1000 to 1100": [0.2, 0.002, 0.0, 0.02, 1.6], "1400 to 1500": [0.1, 0.0, 0.0, 0.02, 0.1]}}, "notes_on_the_results": {"remarks": ["1 of the 6 melts ended with crystallites or stacked layers, and is left out.", "The cells that count have small voids, as 2% of their volume lies over 2.5 Å from any atom."]}, "run_times": ["r²SCAN+rVV10 relaxation, perturbation theory and Allen–Feldman sums in our DFT code, 3 runs (100 atoms): 539 to 586 s each on 16 vCPUs (AMD EPYC).", "r²SCAN+rVV10 relaxation, perturbation theory with a field and Allen–Feldman sums in our DFT code, 2 runs (100 atoms): 612 to 713 s each on 16 vCPUs (AMD EPYC)."]}